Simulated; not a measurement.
{"what": "The passage of one Sn atom through monolayer 1T-ZrS₂ with one S vacancy in the upper face.", "series": ["Metals through monolayer 1T-ZrS₂ with one S vacancy in the upper face (the metal changes)", "Sn through openings in monolayer 1T-ZrS₂ (the opening changes)", "Sn through sheets with one chalcogen vacancy in the upper face (the sheet changes)"], "method": "Plane-wave PAW DFT in our DFT code, with a smooth cutoff about 330 eV, Gaussian smearing of 0.01 eV, a dipole correction and a search for lower electronic states at each minimum and top. Structures, and every value that names no other method, are from r²SCAN+rVV10 on Γ alone, at its own lattice constant. The values of HSE06+rVV10, rev-vdW-DF2, RPBE are single points at those structures, and not their own minima or saddles. HSE06's rVV10 has our DFT code's own fitted damping. RPBE has no dispersion. Each value under energies includes the change that r²SCAN+rVV10 gave on a Γ-centred 3×3 k-mesh. The periodic cell is neutral, with one guest, and the sheet free-standing, with no substrate, metal film or field. Energies are static, with no zero-point or thermal terms, and with collinear spin and no spin–orbit coupling.", "search": "The learned potential PET-MAD-S 1.6 proposed the structures: it dropped the atom on up to ten spots of each face (or of one, where they're alike) and put it at 16 random places in the sheet, all within 2.7 Å of the defect's middle, and relaxed 14 ways through, of which 3 had their minima relaxed in DFT. The minima and tops given here were then relaxed in r²SCAN+rVV10, with every atom free and the cell fixed, the tops by a climbing elastic band. The atom was also dropped into the widest channel in r²SCAN+rVV10 itself. The path is the lowest over all those hops, which may be joined through copies by symmetry. Hops that looked far lower than the highest weren't climbed. No path was tried on which the atom stays behind in place of one of the sheet's, so a lower route may exist. The landings and the path were chosen on the coarser k-mesh. In choosing the deepest minimum, one more within 0.15 eV of the lowest was also compared on the finer one.", "lab_check": "The barriers are unchecked, as we found no measured one for a metal's passage through a known opening. Against related measurements, mostly on supported sheets or bulk crystals, r²SCAN+rVV10 missed two of our marks. Taking a top under the free atom's energy plus 0.3 eV as passable, it gave 4 of 5 reported outcomes (3 of them inferred with DFT's help), but not the only one that was blocked, Au at bilayer silica. For K on graphene it gave a binding 46% (0.46 eV) stronger, and a height just over 7% lower, than those on graphite, against marks of 25% and 7%. It met our marks on 6 bond lengths in graphene's holes (1.2% off on average; 4 are EXAFS fits of N-doped carbon powders) and on adatoms' sites and magnetism (5 of 6 right, but not Co's site).", "known_errors": "The search can miss a lower path or minimum. A second one, with other random starts and twice the effort, moved 5 of 58 random cases' barriers by over 0.1 eV: one down by 0.4 eV (53%), and four up by 8 to 14%. Another learned potential led DFT to a barrier over 0.1 eV lower in 2 of 27 (by 4 to 5%), and to such a deeper minimum in 1 of 28 (by 7% of its binding). Cells about twice as large moved 10 barriers by 0.05 eV on average (1.5% of their mean, but 45% of the smallest), and their binding energies by up to 7%, though the cases that depend most on the k-mesh weren't among them. In 4 cases VASP, on the same structures, differed by up to 0.02 eV in the barrier (at most 8%) and up to 0.13 eV in the binding energy (29% of that one).", "definitions": "A minimum counts if the guest has pulled none of the sheet's atoms from its place and lies within 3.5 Å of the defect's axis, or else only where no other was found. A landing is the lowest such one that an atom dropped from that side relaxed into, which can lie within the sheet, or at which the proposed paths stopped at over 1.9 Å from the middle on that side, if the way from there has the same top. A barrier is the path's top over that landing, so it leaves out the energy to get away again afterwards. The binding energy is the free atom's and the empty sheet's, less that of the deepest minimum that counts, which needn't lie on the path. A height is over the sheet's middle plane, as that lies about the atom. The solid metal is β-Sn.", "empty_sheet": {"cell": "Zr16S31", "unstrained_lattice_constant_A": 3.678, "faces_are_alike": false, "widest_straight_channel_radius_to_the_nuclei_A": 2.06, "cell_moment_muB": {"r²SCAN+rVV10": 0.0, "HSE06+rVV10": 0.0, "rev-vdW-DF2": 0.0, "RPBE": 0.0}, "highest_filled_and_lowest_empty_level_from_the_upper_vacuum_eV": {"r²SCAN+rVV10": [-5.3, -5.15], "HSE06+rVV10": [-5.33, -5.0]}, "about": "This is the lowest form that was found from starts near the plain cut. One whose atoms have hopped to other sites could be lower.", "largest_move_as_the_opening_relaxed_A": 0.44}, "free_atom_moment_muB": {"r²SCAN+rVV10": 2.0, "HSE06+rVV10": 2.0, "rev-vdW-DF2": 2.0, "RPBE": 2.0}, "outcome": "In r²SCAN+rVV10 the cell's moment is 2 μB at the upper landing and 0 at the top, so the barrier assumes that the spin changes freely on the way.", "energies": {"barrier_from_above_eV": {"r²SCAN+rVV10": 3.48, "HSE06+rVV10": 3.28, "rev-vdW-DF2": 3.19, "RPBE": 3.24}, "barrier_from_below_eV": {"r²SCAN+rVV10": 2.56, "HSE06+rVV10": 2.28, "rev-vdW-DF2": 2.48, "RPBE": 2.61}, "binding_energy_eV": {"r²SCAN+rVV10": 3.03, "HSE06+rVV10": 3.09, "rev-vdW-DF2": 3.05, "RPBE": 2.38}, "top_over_the_free_atom_eV": {"r²SCAN+rVV10": 0.45, "HSE06+rVV10": 0.19, "rev-vdW-DF2": 0.14, "RPBE": 0.86}, "deepest_minimum_over_the_solid_metal_eV": {"r²SCAN+rVV10": 0.36}, "top_over_the_solid_metal_eV": {"r²SCAN+rVV10": 3.84}, "deepest_minimum_over_an_adatom_on_the_perfect_sheet_eV": {"r²SCAN+rVV10": -0.58, "HSE06+rVV10": -0.76, "rev-vdW-DF2": -0.38, "RPBE": -0.29}, "top_over_an_adatom_on_the_perfect_sheet_eV": {"r²SCAN+rVV10": 2.9, "HSE06+rVV10": 2.52, "rev-vdW-DF2": 2.82, "RPBE": 2.95}}, "agreement": {"barrier_from_above": "The 4 functionals span 0.29 eV (8% of r²SCAN+rVV10's value), and agree on the sign.", "binding_energy": "The 4 functionals span 0.71 eV (23% of r²SCAN+rVV10's value), and agree on the sign.", "top_over_the_free_atom": "The 4 functionals span 0.72 eV (160% of r²SCAN+rVV10's value), and agree on the sign."}, "rates": {"about": "log₁₀ of the passages a second of an atom at the upper landing, by Arrhenius's law with an assumed, and not calculated, attempt frequency of 10¹³ per second. It leaves out getting away on the far side, and the atom's leaving by easier ways.", "at_100_C": {"r²SCAN+rVV10": -34.0, "HSE06+rVV10": -31.3, "rev-vdW-DF2": -30.1, "RPBE": -30.8, "spread_in_decades": 3.9}, "at_400_C": {"r²SCAN+rVV10": -13.1, "HSE06+rVV10": -11.6, "rev-vdW-DF2": -10.9, "RPBE": -11.3, "spread_in_decades": 2.2}}, "landing_from_above": {"height_A": 2.52, "nearest_neighbours_A": {"S": [2.65, 2.65], "Zr": [3.35, 3.35]}, "guest_hirshfeld_moment_muB": 0.01, "guest_bader_charge_e": 0.44, "largest_move_of_a_sheet_atom_A": 0.27, "cell_moment_muB": {"r²SCAN+rVV10": 2.0, "HSE06+rVV10": 2.0, "rev-vdW-DF2": 2.0, "RPBE": 2.0}, "about_the_moments": "On the finer k-mesh r²SCAN+rVV10 gives the cell 0.0 μB, so these moments, and the splitting of any levels, come partly from the coarser one.", "highest_filled_and_lowest_empty_level_from_the_upper_vacuum_eV": {"r²SCAN+rVV10": [-5.13, -5.02], "HSE06+rVV10": [-5.16, -4.87]}}, "landing_from_below": {"height_A": -3.16, "nearest_neighbours_A": {"S": [2.6, 2.6, 2.66], "Zr": [3.27]}, "guest_hirshfeld_moment_muB": 0.04, "guest_bader_charge_e": 1.07, "largest_move_of_a_sheet_atom_A": 0.56, "cell_moment_muB": {"r²SCAN+rVV10": 2.0, "HSE06+rVV10": 2.0, "rev-vdW-DF2": 2.0, "RPBE": 2.0}, "about_the_moments": "On the finer k-mesh r²SCAN+rVV10 gives the cell 1.56 μB, so these moments, and the splitting of any levels, come partly from the coarser one.", "highest_filled_and_lowest_empty_level_from_the_upper_vacuum_eV": {"r²SCAN+rVV10": [-5.33, -5.17], "HSE06+rVV10": [-5.36, -5.02]}}, "top_of_the_path": {"height_A": -1.41, "nearest_neighbours_A": {"S": [2.37], "Zr": [2.77, 2.93]}, "guest_hirshfeld_moment_muB": 0.01, "guest_bader_charge_e": 0.27, "sheet_bonds_opened": ["S–Zr from 2.54 to 4.86 Å"], "largest_move_of_a_sheet_atom_A": 1.73, "cell_moment_muB": {"r²SCAN+rVV10": 0.0, "HSE06+rVV10": 2.0, "rev-vdW-DF2": 0.0, "RPBE": 0.0}, "highest_filled_and_lowest_empty_level_from_the_upper_vacuum_eV": {"r²SCAN+rVV10": [-5.25, -5.12], "HSE06+rVV10": [-5.3, -5.0]}, "energy_of_bending_the_sheet_alone_eV": 3.5}, "path": {"about": "From above to below, in r²SCAN+rVV10, without the finer mesh. Energies count from the landing from above, and the images' include the smearing's entropy.", "steps": [{"minimum_eV": 0.0, "height_A": 2.52, "nearest_neighbours_A": {"S": [2.65, 2.65], "Zr": [3.35, 3.35]}}, {"hop": "climbed", "top_eV": 3.35, "images_height_A": [2.52, 1.89, 2.17, 2.48, 0.5, -1.41, -2.68, -3.14, -3.01], "images_eV": [0.0, 1.25, 1.05, 0.07, 2.73, 3.35, 2.28, 0.97, 0.82], "images_cell_moment_muB": [2.0, 2.0, 2.0, 2.0, 2.0, 0.0, 2.0, 2.0, 2.0], "its_dips_relaxed": [{"minimum_eV": 0.03, "height_A": 2.54, "nearest_neighbours_A": {"S": [2.66, 2.66], "Zr": [3.11]}}]}, {"minimum_eV": 0.82, "height_A": -3.01, "nearest_neighbours_A": {"S": [2.59, 2.59, 2.59]}}, {"hop": "not climbed, as it looked far lower than the highest"}, {"minimum_eV": 0.81, "height_A": -3.16, "nearest_neighbours_A": {"S": [2.6, 2.6, 2.66], "Zr": [3.27]}}], "crosses_this_far_from_the_axis_A": 0.9, "higher_paths_tops_eV": [3.41, 3.41]}, "structures": {"about": "Cartesian positions in Å, from r²SCAN+rVV10, of the guest and of 24 of the sheet's atoms about its way.", "cell": [[14.714, 0.0, 0.0], [-7.357, 12.742, 0.0], [0.0, 0.0, 17.0]], "empty": ["Zr -2.12 1.22 -0.30", "S -1.79 -1.03 -1.42", "Zr -3.71 4.32 0.07", "S -1.84 3.08 1.37", "S -3.85 2.22 -1.59", "Zr 0.00 -2.44 -0.30", "S 1.75 -3.13 1.37", "S 0.00 -4.44 -1.59", "Zr 2.12 1.22 -0.30", "S 3.59 0.05 1.37", "S 1.79 -1.03 -1.42", "Zr 0.00 4.25 0.01", "S 1.84 3.08 1.37", "S 0.00 2.06 -1.42", "S -1.85 5.32 -1.41", "Zr 3.68 -2.12 0.01", "Zr 5.59 1.06 0.07", "S 5.53 -1.05 -1.41", "Zr 3.71 4.32 0.07", "S 3.85 2.22 -1.59", "S 1.85 5.32 -1.41", "S -3.59 0.05 1.37", "Zr -3.68 -2.12 0.01", "S -1.75 -3.13 1.37"], "landing_from_above": ["Sn 0.00 1.27 2.28", "Zr -1.96 1.13 -0.43", "S -1.80 -1.10 -1.54", "Zr -3.72 4.27 0.06", "S -1.74 3.04 1.36", "S -3.84 2.23 -1.53", "Zr 0.00 -2.36 -0.24", "S 1.76 -3.08 1.42", "S 0.00 -4.42 -1.45", "Zr 1.96 1.13 -0.43", "S 3.48 0.06 1.33", "S 1.80 -1.10 -1.54", "Zr 0.00 4.31 -0.17", "S 1.74 3.04 1.36", "S 0.00 2.19 -1.66", "S -1.90 5.34 -1.45", "Zr 3.69 -2.13 -0.02", "Zr 5.54 1.06 0.11", "S 5.52 -1.03 -1.41", "Zr 3.72 4.27 0.06", "S 3.84 2.23 -1.53", "S 1.90 5.34 -1.45", "S -3.48 0.06 1.33", "Zr -3.69 -2.13 -0.02", "S -1.76 -3.08 1.42"], "landing_from_below": ["Sn 1.79 1.04 -2.99", "Zr -2.16 1.17 -0.27", "S -1.76 -1.02 -1.50", "Zr -3.72 4.30 0.04", "S -1.84 3.06 1.35", "S -3.82 2.21 -1.61", "Zr -0.07 -2.46 -0.28", "S 1.73 -3.12 1.35", "S 0.01 -4.41 -1.61", "Zr 2.19 1.27 0.26", "S 3.75 -0.06 1.62", "S 1.81 -0.90 -1.26", "Zr 0.02 4.34 0.08", "S 1.83 3.28 1.62", "S 0.13 2.02 -1.26", "S -1.82 5.29 -1.42", "Zr 3.77 -2.15 0.08", "Zr 5.59 1.04 0.09", "S 5.48 -1.04 -1.43", "Zr 3.69 4.32 0.09", "S 3.70 2.13 -1.49", "S 1.84 5.27 -1.43", "S -3.63 0.01 1.33", "Zr -3.72 -2.15 -0.13", "S -1.80 -3.15 1.33"], "top_of_the_path": ["Sn 0.45 1.20 -1.93", "Zr -2.15 1.24 -0.58", "S -1.80 -1.16 -1.56", "Zr -3.74 4.30 0.16", "S -1.67 3.05 1.10", "S -4.11 2.34 -1.54", "Zr 0.00 -2.39 -0.24", "S 1.63 -3.08 1.61", "S 0.05 -4.47 -1.36", "Zr 2.90 0.69 -0.74", "S 3.59 0.07 1.54", "S 2.05 -1.52 -1.49", "Zr -0.14 4.37 -0.51", "S 1.68 2.65 0.35", "S -1.03 2.97 -2.48", "S -2.15 5.58 -1.43", "Zr 3.73 -2.29 0.44", "Zr 5.77 1.12 0.41", "S 5.39 -0.98 -1.12", "Zr 3.66 4.20 -0.29", "S 4.39 2.26 -1.77", "S 1.89 5.42 -1.67", "S -3.42 0.08 1.34", "Zr -3.67 -2.08 -0.03", "S -1.78 -3.11 1.41"]}, "run_times": ["relaxation with r²SCAN+rVV10 in our DFT code (3 atoms): 7 s on 8 vCPUs (AMD EPYC).", "starting structures, relaxed by the learned potential PET-MAD-S 1.6 (47 atoms): 32 s on 4 vCPUs (AMD EPYC).", "r²SCAN+rVV10 relaxations in our DFT code, with searches for lower electronic states, 25 runs (47 to 48 atoms): 45 to 327 s each on 16 vCPUs (AMD EPYC, Intel Xeon).", "a search for resting places and paths, by the learned potential PET-MAD-S 1.6 (48 atoms): 404 s on 8 vCPUs (AMD EPYC).", "r²SCAN+rVV10 climbing elastic band in our DFT code, with a search for lower electronic states at its top, 3 runs (48 atoms): 815 to 1,758 s each on 16 vCPUs (AMD EPYC, Intel Xeon).", "single points in our DFT code, with searches for lower electronic states, by r²SCAN+rVV10, rev-vdW-DF2, RPBE, 6 runs (1 to 48 atoms): 109 to 680 s each on 16 vCPUs (AMD EPYC, AMD EPYC 9755, Intel Xeon).", "HSE06+rVV10 single point in our DFT code, started from r²SCAN+rVV10's, with searches for lower electronic states, 3 runs (48 atoms): 24 to 47 s each on one H100.", "single points in our DFT code, with searches for lower electronic states, by r²SCAN+rVV10 (47 atoms): 96 s on 16 vCPUs (Intel Xeon).", "HSE06+rVV10 single point in our DFT code, started from r²SCAN+rVV10's, with searches for lower electronic states, 2 runs (1 to 47 atoms): 22 to 36 s each on one H200.", "r²SCAN+rVV10 relaxation of the solid metal in our DFT code (2 atoms): 19 s on 8 vCPUs (AMD EPYC)."]}